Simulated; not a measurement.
{"formula": "Li5PSe4F2", "space_group": "Amm2", "property": "spin–orbit splittings at the band edges", "method": {"name": "r²SCAN with spin–orbit coupling", "program": "dft", "known_error": "In our tests on 11 semiconductors with no atom heavier than tellurium, r²SCAN's split-off energies were typically 5% under the measured ones (in Carrier and Wei, arXiv:cond-mat/0403409), while its gaps are usually too narrow, and its spin splittings have had only one test against measurement (Sakano et al., arXiv:1205.3005)."}, "notes": ["The bands, and so the gap, were made self-consistent with spin–orbit coupling, with no atom moved.", "Coordinates of k are in the reciprocal axes of the conventional cell.", "The remaining notes are on the crystal's structure and ground state.", "The gap in r²SCAN is typically 20 to 30% too narrow, by our tests."], "values": {"r²SCAN_gap_without_the_coupling_eV": 1.62, "r²SCAN_gap_with_the_coupling_eV": 1.63, "valence_top_at": "near k = (0.46, 1, 0)", "conduction_bottom_at": "zone-boundary point k = (0, 1, 0)", "valence_spin_splitting_meV": 7, "valence_spin_splitting_coefficient_α_eV_Å": 0.14, "conduction_spin_splitting_meV": 0, "conduction_spin_splitting_coefficient_α_eV_Å": 0.13}, "structure": {"cell": {"a": 7.052, "b": 10.466, "c": 5.991}, "sites": [["Li", "2a", 0, 0, 0], ["Li", "8f", 0.2218, 0.1825, 0.3161], ["P", "2b", 0.5, 0, 0.8106], ["Se", "4c", 0.2313, 0, 0.6235], ["Se", "4e", 0.5, 0.1709, 0.0272], ["F", "4d", 0, 0.1483, 0.1713]], "relaxed_in": "r²SCAN", "starting_structure": "a calculated one, made by putting other elements into a structure from the Materials Project or the Crystallography Open Database and relaxing it with the learned potential PET-OMat"}, "ground_state": {"method": "r²SCAN", "program": "dft", "energy_above_hull_meV_per_atom": 70, "magnetic_order": "none"}, "notes_on_the_results": {"notes": ["Without the coupling, neither edge is a threefold level that lies clear of the other bands, so no split-off energy is given.", "Spins at the valence edge: the band's two branches lie 7.0 meV apart. The edge lies 0.037 Å⁻¹ from the zone-boundary point k = (0.5, 1, 0), where time reversal makes them meet, and 1.0 meV higher than the band there. Near that point they part by 2αk, with a linear coefficient α of 0.14 eV Å along [0 1 0], 0.09 along [1 0 0], and next to nothing at right angles to both. The spins turn the opposite way to k as k goes round the point, in Dresselhaus's pattern. Their component along any one axis makes up at most 68% of their squared length, with each direction of k weighted by its splitting squared. Rashba's pattern makes up 3% of the spins' squared length, with the same weights.", "Spins at the conduction edge: the band's two branches lie within 1 meV of each other. Near the zone-boundary point k = (0, 1, 0) they part by 2αk, with a linear coefficient α of 0.13 eV Å along [1 0 0] and next to nothing across it. The spins keep mostly to one axis, along [0 1 0]. Their component along it makes up 93% of their squared length, with each direction of k weighted by its splitting squared. Rashba's pattern makes up 76% of the spins' squared length, with the same weights."]}, "run_times": {"this_property": ["r²SCAN+SOC single point with band energies (12 atoms, 48 k-points, with a search for the band edges over many further k-points): 34 s on 16 vCPUs (Intel Xeon)."]}}